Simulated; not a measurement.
{"formula": "Sc6In2O", "space_group": "Fm-3m", "property": "orbital make-up of the electronic states", "method": {"name": "r²SCAN, with Löwdin's projections of the states", "program": "our DFT code", "known_error": "In our tests on 61 crystals, our DFT code and VASP agreed within 0.05 eV on a centre and 1 point on a share nine times in ten, but another choice of orbitals often changes a share by 10 to 60% of itself, and typically moves a centre by 0.1 eV, or by 0.3 for an early metal's d and 0.7 for a metal's p."}, "notes": ["Our DFT code projects the states on free atoms' orbitals, made orthogonal by Löwdin's method, and our own script averages over energy, so counts and shares are approximate.", "A shell's centre is the mean energy of the middle 80% of its filled states, over all its element's atoms, and its marks are the means around their 10% and 90% points. Its count includes its share of the bonds, so a formally empty shell has one too.", "What a shell has below the lowest energy that is counted, as in the 2s bands of N, O and F, is left out, so its count can be short.", "Energies are from the Fermi level, and states are counted down to −12 eV, or −17 for In 5s. A shell may have gaps between its marks, so its centre is a mean and needn't be a level. Weight in a distant band can pull a mark far out, and the centre too.", "Densities of states are of both spins, and are converged to about 5%, except beside narrow peaks and in dips. Those at the Fermi level are averaged over about 0.1 eV, so beside a steep edge they take in its tail.", "The rest of the states lies in shells that aren't named, such as most elements' outer s, or in no orbital, as between the atoms. Most metals' empty p shells aren't projected on, so their neighbours' counts and shares take in part of that weight.", "The d shell of Sc is wide enough to take in part of the neighbours' states, so its weight in the filled states and at the Fermi level can be too high.", "These states are calculated without spin–orbit coupling, which would split In 5p.", "The remaining notes are on the crystal's structure and ground state.", "r²SCAN can give a metal moments that are too large, or that the real one lacks, and can choose the wrong order."], "values": {"filled_shells": {"Sc 3d": {"electrons_per_atom": 1.8, "centre_eV": -1.42, "lower_mark_eV": -5.2, "upper_mark_eV": -0.2}, "In 5s": {"electrons_per_atom": 1.2, "centre_eV": -6.13, "lower_mark_eV": -7.2, "upper_mark_eV": -4.3}, "In 5p": {"electrons_per_atom": 2.9, "centre_eV": -2.06, "lower_mark_eV": -3.7, "upper_mark_eV": -1.0}, "O 2p": {"electrons_per_atom": 5.0, "centre_eV": -6.62, "lower_mark_eV": -7.0, "upper_mark_eV": -5.4}}, "states_at_the_fermi_level_per_eV_per_atom": 0.72, "mean_states_per_eV_per_atom_in_ranges_from_the_fermi_level": {"−1.5 to 0 eV": 0.74, "−0.3 to 0 eV": 0.71, "0 to 0.3 eV": 0.57, "0 to 1.5 eV": 0.98}, "shares_at_the_fermi_level_percent": {"Sc 3d": 89, "In 5p": 3, "O 2p": 1, "the rest": 7}, "states_at_the_fermi_level_per_eV_per_atom_of_its_element": {"Sc 3d": 0.97, "In 5s": 0.003, "In 5p": 0.099, "O 2p": 0.064}}, "structure": {"cell": {"a": 8.981}, "sites": [["Sc", "24e", 0.2504, 0, 0], ["In", "8c", 0.25, 0.25, 0.25], ["O", "4a", 0, 0, 0]], "relaxed_in": "r²SCAN", "starting_structure": "a calculated one from the Alexandria database"}, "ground_state": {"method": "r²SCAN", "program": "our DFT code", "energy_above_hull_meV_per_atom": 24, "magnetic_order": "ferromagnetic"}, "notes_on_the_results": {"notes": ["Within 1.5 eV of the Fermi level the density of states, per eV and atom and averaged over about 0.1 eV, is highest (1.61) at +0.95 eV. It stays above half of that from +0.48 to +1.18 eV. Within 1.5 eV of the Fermi level it is lowest (0.43) at +0.30 eV."]}, "run_times": {"this_property": ["Our DFT code, r²SCAN single point with density of states (9 atoms, 7×7×7 k-mesh, 13×13×13 k-mesh for the density of states, spin-polarised): 18 s on 16 vCPUs (AMD EPYC)."]}}